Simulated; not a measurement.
{"compound": "Ce(C13H28N3)3", "formula": "C39H84CeN9", "g_per_mol": 819.3, "ligands_with_charges_guessed_from_their_bond_lengths": {"C13H28N3": "CC(C)N=C([N-]C(C)C)N(C(C)C)C(C)C, bound by 2 N"}, "crystal": "The start is a measured structure (at 100 K, Qiao et al., 2018, doi:10.1021/jacs.7b13339; COD 4131937). As it's used here, it's in P2_1/c and is made of molecules, with 4 C39H84CeN9 in a primitive cell.", "method": "Plane-wave PAW DFT in VASP 6.6.1, at 520 eV, without spin–orbit coupling. rev-vdW-DF2 relaxed the crystal, with its cell and in its starting symmetry unless a mode at Γ proved clearly unstable, and the free molecule. r²SCAN-D4, r²SCAN+rVV10 and, in all but the dearest crystals, PBE0-D4 are single points on those structures. The compound is taken to stay this crystal and to evaporate whole: melting, other crystal forms, the loss of a ligand and decomposition weren't calculated, so a value doesn't show that it can be sublimed. Each molecule is in a cube that keeps it over 9 Å from its images, with a dipole correction. The crystal's k-mesh is 2×1×1 for its energies, in a primitive cell of 13.3×18.7×19.6 Å, and repeats over at least 10.5 Å for its relaxation. PBE0's exact exchange is cut off at 7 Å in both phases. No larger or smaller molecule was tried in the vapour. Its vibrations weren't calculated, so it has no vapour pressure, and the crystal's stability is untested.", "known_errors": ["In a check against measurements, rev-vdW-DF2 met our marks for enthalpies and temperatures, but missed our mark for changes between like compounds. They're mostly halides, carbonyls, cyclopentadienyls and β-diketonates, with no amide or alkoxide. Some vibrations, single points and gases' shapes were redone after its first scores.", "On 69 measured crystals the enthalpy's mean error was 13% in rev-vdW-DF2, 13% in r²SCAN-D4, 19% in r²SCAN+rVV10 and 11% in PBE0-D4, with biases of +8%, +3%, +17% and +3%. Part of that is the measurements', as two of one compound differ by 13% on average, in the 39 that have several. In rev-vdW-DF2 the change between 92 like pairs was off by 14 kJ/mol (81% of its mean size), with the right sign in 40 of the 53 changes of 10 kJ/mol or more.", "On 29, the kelvins at which a measured pressure is reached were off by 8%, 12%, 8% and 12%, in that order of methods, and the pressures by a mean 1.0, 1.6, 1.0 and 1.7 powers of ten. For the 16 metal-organics, hypothetical packings included, log10 of the calculated pressure over the measured one averaged +1.2, +1.9, +0.1 and +2.4, and 9 M(acac)3's entropies of sublimation were 12 to 20% too high, which r²SCAN+rVV10's high enthalpies offset.", "Hypothetical packings were off by 24% in 25 enthalpies and 15% in 6 temperatures, in rev-vdW-DF2. The worst temperature, ZrBr4's, was off by -44%.", "A second DFT program, our DFT code, repeated 44 early crystals' static energies on the same structures. It differed by a mean 1.5% in r²SCAN+rVV10, but was always lower in rev-vdW-DF2: by 4 to 7% for compounds with carbon, and by up to 18% for halides.", "In small crystals, 680 eV (six tested) or finer grids (five) moved the static energies by 0.6% at most. Another 3 Å on the least vacuum and the mesh's least repeat (eleven) moved them by up to 0.3%, or 2% in SbI3. A larger cell for the vibrations moved six crystals' entropies by up to 1.6%, and their lowest optical modes by up to 7%, but in 39 whose first cell had forces of over 0.04 eV/Å it moved the entropy by up to 6%, and in 17 of those a low mode by 10 to 58%. ", "For a random 30 early molecules of over 35 atoms, a longer search of the gas's shapes, from another seed, gained at most 0.6 kJ/mol (0.3% of the static energy). "], "spin": {"net_unpaired_electrons": "0", "about": "No other spin of the crystal's own molecule was calculated. The 4f shell of Ce is held in the core, and isn't counted."}, "sublimation": [{"change": "Ce(C13H28N3)3, crystal → Ce(C13H28N3)3, gas", "static_energy_kJ_per_mol": {"rev-vdW-DF2": 184.4, "r²SCAN-D4": 155.6, "r²SCAN+rVV10": 191.4, "PBE0-D4": 143.0, "range": "48.4 kJ/mol, 29% of their mean size"}, "enthalpy_at_298_K_kJ_per_mol_guessed_as_2RT_less": {"rev-vdW-DF2": 179.4, "r²SCAN-D4": 150.6, "r²SCAN+rVV10": 186.4, "PBE0-D4": 138.0, "range": "48.4 kJ/mol, 30% of their mean size"}}], "parts_of_the_first_static_energy_kJ_per_mol": {"parting_the_rigid_molecules_in_rev-vdW-DF2": 195.2, "their_relaxing_in_the_gas_in_rev-vdW-DF2": -10.8, "the_D4_term_of_r²SCAN-D4": 123.3, "the_D4_term_of_PBE0-D4": 186.2}, "in_rev-vdW-DF2": {"mean_bonds_Å": {"measured": {"Ce–N": 2.497}, "relaxed_crystal": {"Ce–N": 2.53}, "gas": {"Ce–N": 2.528}}, "crystal": {"density_g_per_cm3": 1.196, "short_contacts_between_molecules_Å": {"H···H": 2.08, "C···H": 2.78, "C···C": 3.46}, "space_group": "P2_1/c", "hall_symbol": "-P 2ybc", "cell_Å_and_degrees": [13.298, 19.617, 18.718, 90.0, 111.285, 90.0], "fractional_sites": "Ce 0.1558 0.3792 0.2938; N 0.3982 0.2416 0.4498; N 0.2869 0.5241 0.1722; N 0.8337 0.3861 0.3041; N 0.2752 0.2719 0.3228; N 0.2654 0.3321 0.4239; N 0.1860 0.4230 0.1770; N 0.2646 0.4830 0.2872; N 0.0040 0.4387 0.3181; N 0.9607 0.3395 0.2512; C 0.2619 0.1503 0.4333; C 0.4569 0.1202 0.4653; C 0.5857 0.2735 0.4599; C 0.5422 0.2640 0.5795; C 0.3122 0.5327 0.0450; C 0.4647 0.4925 0.1646; C 0.1819 0.6308 0.1212; C 0.3799 0.6403 0.2022; C 0.7380 0.4064 0.1639; C 0.6476 0.3395 0.2391; C 0.8429 0.3237 0.4226; C 0.7572 0.4405 0.3962; C 0.3850 0.2823 0.2427; C 0.2630 0.1817 0.2291; C 0.3272 0.3996 0.5433; C 0.1540 0.3335 0.5027; C 0.0024 0.4487 0.0883; C 0.1096 0.3520 0.0631; C 0.3371 0.5569 0.3995; C 0.4452 0.4577 0.3803; C 0.9758 0.5550 0.2677; C 0.0403 0.5342 0.4094; C 0.9975 0.2245 0.3046; C 0.8978 0.2422 0.1635; C 0.3785 0.1735 0.4748; C 0.4967 0.2802 0.4939; C 0.3416 0.4968 0.1226; C 0.2771 0.5976 0.1856; C 0.7283 0.3962 0.2421; C 0.8420 0.3935 0.3849; C 0.3361 0.2335 0.2854; C 0.2695 0.3350 0.5027; C 0.1155 0.4239 0.0964; C 0.3634 0.5138 0.3404; C 0.9696 0.5068 0.3305; C 0.9173 0.2703 0.2438; C 0.3118 0.2813 0.3987; C 0.2461 0.4771 0.2119; C 0.9318 0.3883 0.2903; H 0.2036 0.1880 0.4385; H 0.2486 0.1021 0.4588; H 0.2446 0.1415 0.3720; H 0.4451 0.1139 0.4043; H 0.4435 0.0703 0.4875; H 0.5414 0.1345 0.4965; H 0.6206 0.2218 0.4678; H 0.6518 0.3096 0.4883; H 0.5538 0.2848 0.3981; H 0.4821 0.2711 0.6068; H 0.6109 0.2980 0.6085; H 0.5725 0.2114 0.5902; H 0.2250 0.5309 0.0119; H 0.3537 0.5076 0.0108; H 0.3377 0.5864 0.0513; H 0.5030 0.5431 0.1768; H 0.5013 0.4643 0.1292; H 0.4838 0.4651 0.2194; H 0.1968 0.6358 0.0674; H 0.1675 0.6823 0.1389; H 0.1078 0.6006 0.1097; H 0.4489 0.6198 0.2503; H 0.3646 0.6925 0.2175; H 0.4039 0.6445 0.1519; H 0.7950 0.4477 0.1654; H 0.6583 0.4206 0.1219; H 0.7653 0.3600 0.1433; H 0.6750 0.2902 0.2247; H 0.5678 0.3510 0.1954; H 0.6367 0.3338 0.2943; H 0.7658 0.2965 0.3959; H 0.8573 0.3300 0.4842; H 0.9078 0.2915 0.4177; H 0.7586 0.4919 0.3731; H 0.7744 0.4456 0.4580; H 0.6746 0.4202 0.3701; H 0.3211 0.3121 0.1994; H 0.4311 0.2541 0.2137; H 0.4401 0.3189 0.2828; H 0.2298 0.1440 0.2582; H 0.3082 0.1539 0.1992; H 0.1946 0.2079 0.1855; H 0.4110 0.4021 0.5455; H 0.3290 0.4023 0.6026; H 0.2842 0.4450 0.5125; H 0.1064 0.3755 0.4669; H 0.1533 0.3392 0.5611; H 0.1137 0.2851 0.4789; H 0.0059 0.5007 0.1116; H 0.9667 0.4147 0.1199; H 0.9484 0.4494 0.0276; H 0.1904 0.3335 0.0688; H 0.0575 0.3507 0.0019; H 0.0757 0.3161 0.0939; H 0.2790 0.5977 0.3714; H 0.4103 0.5803 0.4411; H 0.3005 0.5246 0.4317; H 0.4098 0.4225 0.4107; H 0.5201 0.4793 0.4220; H 0.4662 0.4280 0.3377; H 0.9537 0.6074 0.2774; H 0.9211 0.5383 0.2105; H 0.0589 0.5555 0.2677; H 0.0407 0.4994 0.4557; H 0.0119 0.5846 0.4202; H 0.1241 0.5397 0.4120; H 0.9688 0.1715 0.3007; H 0.0765 0.2241 0.2974; H 0.0106 0.2436 0.3627; H 0.8411 0.2742 0.1183; H 0.8653 0.1899 0.1573; H 0.9745 0.2405 0.1531; H 0.3911 0.1760 0.5369; H 0.4719 0.3342 0.4873; H 0.3133 0.4435 0.1112; H 0.2560 0.5994 0.2374; H 0.6942 0.4445 0.2544; H 0.9216 0.4168 0.4155; H 0.4029 0.2058 0.3291; H 0.3134 0.2900 0.5350; H 0.1463 0.4591 0.0628; H 0.4016 0.5469 0.3097; H 0.8846 0.5056 0.3269; H 0.8400 0.2702 0.2536"}, "gas": {"Ce(C13H28N3)3": {"search": "The learned potential OrbMol-v2 relaxed 40 shaken starts, with any groups turned, and no other isomer tried. DFT relaxed the shape that it has in the crystal's start, and the potential's lowest. They ended within 0.3 kJ/mol.", "ligand_atoms_at_bonding_distance": "Ce has 6 N", "dipole_D": 0.68, "structure_Å": "Ce -0.084 0.053 -0.026; N -0.332 -4.080 -1.507; N 3.384 2.390 -1.326; N -2.919 1.484 3.002; N -0.606 -1.688 -1.809; N -0.027 -2.450 0.251; N 1.030 1.864 -1.381; N 2.376 0.614 -0.037; N -0.717 0.792 2.298; N -2.306 1.054 0.695; C -2.817 -3.987 -1.500; C -1.638 -5.192 -3.373; C 1.822 -4.731 -2.590; C 0.750 -6.289 -0.919; C 3.941 4.006 -3.210; C 4.570 1.560 -3.365; C 3.909 4.392 0.079; C 5.766 2.784 -0.526; C -2.725 3.840 2.229; C -4.996 2.939 2.858; C -4.280 -0.464 3.770; C -3.291 1.116 5.474; C 0.795 -0.992 -3.698; C -1.705 -1.104 -3.923; C 1.089 -3.538 2.156; C -1.363 -2.992 2.228; C -0.226 3.855 -0.714; C -0.196 3.087 -3.115; C 3.932 -0.351 1.598; C 3.479 -1.501 -0.599; C 1.004 2.334 3.101; C 0.600 0.147 4.275; C -3.845 -0.589 -0.258; C -4.022 1.839 -0.879; C -1.570 -4.777 -1.895; C 0.931 -4.829 -1.340; C 3.581 2.581 -2.774; C 4.262 2.936 -0.275; C -3.481 2.842 3.105; C -3.123 0.500 4.084; C -0.477 -1.736 -3.261; C -0.194 -3.419 1.326; C 0.610 3.192 -1.818; C 3.612 -0.147 0.115; C -0.056 1.293 3.497; C -3.678 0.854 0.242; C -0.336 -2.742 -1.027; C 2.269 1.627 -0.915; C -1.985 1.124 1.995; H -2.811 -3.739 -0.427; H -3.711 -4.595 -1.707; H -2.901 -3.047 -2.062; H -1.720 -4.316 -4.035; H -2.523 -5.827 -3.540; H -0.752 -5.768 -3.674; H 1.372 -5.247 -3.451; H 2.808 -5.185 -2.396; H 1.981 -3.678 -2.867; H 0.143 -6.384 -0.005; H 1.739 -6.725 -0.712; H 0.284 -6.896 -1.710; H 3.212 4.744 -2.845; H 3.949 4.054 -4.310; H 4.940 4.308 -2.864; H 5.605 1.753 -3.048; H 4.541 1.601 -4.467; H 4.297 0.539 -3.055; H 4.186 5.093 -0.721; H 4.443 4.697 0.994; H 2.828 4.490 0.266; H 6.046 1.739 -0.724; H 6.316 3.118 0.368; H 6.113 3.398 -1.370; H -1.648 3.831 2.454; H -3.108 4.854 2.420; H -2.847 3.620 1.160; H -5.248 2.749 1.804; H -5.349 3.952 3.113; H -5.554 2.224 3.479; H -5.250 0.058 3.759; H -4.331 -1.264 4.526; H -4.133 -0.934 2.786; H -2.456 1.784 5.733; H -3.320 0.309 6.221; H -4.232 1.682 5.568; H 0.773 0.053 -3.343; H 0.894 -0.986 -4.796; H 1.691 -1.471 -3.274; H -2.630 -1.638 -3.657; H -1.608 -1.108 -5.020; H -1.815 -0.055 -3.596; H 1.946 -3.845 1.537; H 0.969 -4.272 2.968; H 1.335 -2.564 2.612; H -1.181 -1.979 2.627; H -1.488 -3.684 3.078; H -2.307 -2.968 1.662; H 0.370 3.969 0.206; H -1.105 3.233 -0.472; H -0.582 4.853 -1.022; H 0.398 2.623 -3.919; H -0.531 4.079 -3.458; H -1.091 2.461 -2.956; H 4.034 0.612 2.123; H 4.866 -0.919 1.729; H 3.120 -0.916 2.086; H 2.612 -2.058 -0.204; H 4.384 -2.117 -0.460; H 3.325 -1.353 -1.680; H 1.544 2.711 3.986; H 0.538 3.192 2.591; H 1.735 1.885 2.408; H -0.136 -0.618 4.568; H 1.093 0.520 5.187; H 1.365 -0.343 3.650; H -4.869 -0.771 -0.626; H -3.141 -0.797 -1.082; H -3.636 -1.308 0.550; H -3.940 2.883 -0.543; H -5.047 1.675 -1.248; H -3.330 1.704 -1.728; H -1.601 -5.712 -1.303; H 1.472 -4.318 -0.527; H 2.599 2.345 -3.215; H 4.020 2.338 0.618; H -3.313 3.166 4.150; H -2.204 -0.110 4.106; H -0.388 -2.785 -3.595; H -0.437 -4.413 0.902; H 1.490 3.836 -1.998; H 4.454 0.391 -0.358; H -0.796 1.791 4.155; H -4.378 1.006 1.083"}}}, "run_times": ["r²SCAN single point on a molecule, to choose its spin, in VASP (133 atoms): 129 s on 32 vCPUs (AMD EPYC).", "rev-vdW-DF2 relaxation of a crystal and its cell in VASP (532 atoms): 9,853 s on 32 vCPUs (AMD EPYC).", "single points on a crystal, up to r²SCAN+rVV10, in VASP (532 atoms): 6,984 s on 32 vCPUs (AMD EPYC).", "single points on a crystal, up to PBE0, in VASP (532 atoms): 22,693 s on 32 vCPUs (AMD EPYC).", "rev-vdW-DF2 single point on a molecule in its crystal's shape, in VASP (133 atoms): 343 s on 32 vCPUs (Intel Xeon).", "a search of a molecule's shapes, with the learned potential OrbMol-v2 (133 atoms): 689 s on 8 vCPUs (Intel Xeon).", "rev-vdW-DF2 relaxation of a molecule in VASP, 2 runs (133 atoms): 2,628 to 3,537 s each on 32 vCPUs (AMD EPYC).", "single points on a molecule, up to r²SCAN+rVV10, in VASP (133 atoms): 1,148 s on 32 vCPUs (Intel Xeon).", "single points on a molecule, up to PBE0, in VASP (133 atoms): 1,195 s on 32 vCPUs (AMD EPYC)."]}